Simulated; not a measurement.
{"film": "W", "face": "W(110)", "precursor": "W(C6H6)2", "co_reactants": ["H2O2"], "abbreviations": {"C6H6": "benzene, C6H6"}, "about": "A calculated cycle of thermal atomic layer deposition (ALD), in growth on one face of the film itself, so it says nothing of nucleation on another material. Its values are calculated, and use a measurement only where they say so. The precursor and the process may never have been tried, and volatility wasn't calculated. * marks an adsorbed species, (g) a gas and (s) a solid. Formulas show which atoms are joined, and no multiple bonds.", "caveat": "In rev-vdW-DF2's tests of this slab with Cl, CO and an adatom, a finer k-mesh than the energies' moved an energy of adsorption by up to 0.04 eV (2.1%), a wider cell (where the site was the same) by 0.010 eV (0.5%), and more held layers by 0.02 eV (0.8%), where the percentages are of those energies' mean size.", "series": ["Thermal ALD on W(110) with H2O2, in which the metal's precursor changes", "Thermal ALD on W(110) from W(C6H6)2, in which the co-reactant changes", "Thermal ALD from W(C6H6)2 and H2O2, in which the film or its face changes"], "conditions": "W(C6H6)2 at 10 Pa for 2 s, then H2O2 at 100 Pa for 10 s, each followed by 5 s in vacuum.", "method": {"slab": "The slab was cut from the crystal at rev-vdW-DF2's lattice (a = 3.172 Å), and is 6.7 Å thick, with its lowest 50% of atoms held.", "dft": "Plane-wave PAW DFT in our DFT code. Each adsorbed fragment and each step was calculated alone on a slab about 11 to 14 Å wide. Learned potentials proposed poses and paths, and rev-vdW-DF2 gave the structures and the adsorbates' harmonic vibrations. r²SCAN+rVV10, optB88-vdW and RPBE are single points on those. optB88-vdW is close kin to rev-vdW-DF2, so their agreement shows little. RPBE has no dispersion, and can leave a molecule unbound on those structures, which acts as a false barrier to its landing, so its kinetics means little for bulky precursors.", "network": "The steps were listed by rule: the loss of each ligand, the scissions of small fragments, chosen transfers of H and of ligands, and the ways to volatile products. A step outside that list may be faster. A metal complex or silane that any of our cycles doses is taken only in the pose in which it lands, even where a step makes it on the face. Some have a form that is lower by 0.2 to about 2 eV, so such a step can be far too slow. A larger ligand breaks down only by the one or two routes that a rough search with the learned potential PET-MAD found easiest, and takes H in one order. That choice matters: for one Ru precursor, adding other cycles' carbon fragments cut the growth 7 to 600 times, and the precursor's own deposition thousands of times.", "rates": "Harmonic transition-state theory, on the adsorbates' own modes less a saddle's lowest, with those under 50 cm⁻¹ raised to that, and ideal gases with their full entropy. There's no tunnelling, and equivalent paths count once. Diffusion and a molecule's landing in its adsorbed state are assumed to have no barrier. An atom joins or leaves a solid, with no barrier, as a bare adatom. On a flat face a lone one usually lies well above the solid, so the last ligand may leave more easily at a real step or island. A metal atom can also do so with one of the face's O, as at a kink, and in a further run with one halogen. Either can give etching, which may or may not be real. Where DFT's layers of a compound film's own elements, or of Al or Zn, gather into islands, atoms also pass straight between those and the solids, which can speed etching as well as growth, though a step's values are a lone adatom's. Other atoms first have to leave theirs.", "simulation": "Our own mean-field rate equations, with 15 sites a nm² and nothing fitted to measurements, ran from the clean face for up to 100 cycles. Residues can go on building up for thousands, so even a growth that isn't marked as still changing may later fall, or stop. By-products never return, one with a metal, Si or B but no C or H leaves no faster than its vapour pressure in that functional allows (where it isn't also a reactant, and the calculated solids and 100 Pa of O2 can make it up; RPBE's is often many powers of ten above the others', and can give false etching), and the face keeps its structure. In a cycle, residues stay on top and block the face, and a solid that their chemical potentials favour is only noted. The precursor was also run by itself, on the steps that all its cycles on this face share, and once more with its metal's carbides, nitrides, oxides and phosphides free to grow and one atomic layer of the film within reach. Any carbon of its own can also become graphite, with no barrier, in a third such run, and in no other. In those three its own O, and its N except on a nitride, are crowded as its other fragments are. No other solid has a surface of its own, so the model can miss the growth of an oxide that ends a real window. The cycles ended sooner only where they repeated exactly, or were very slow to integrate. Any others are marked as still changing if their deposit varied by over 5% plus 0.005 atoms a nm² in the last 30, unless they swing. A swing's mean can depend on the time steps. Bare foreign adatoms that are under 1e-20 a site name no solid, unless the face also holds islands of them, or bare carbon chains.", "crowding": "A fragment's binding weakens as in DFT's layers of it, or of one with the same two or more atoms other than H, and steeply beyond the densest, which a small cell can make too sharp for a large ligand. Any other, and NH3, is raised by the layer's spreading pressure times its van der Waals footprint, and if it's volatile by at most its binding. Any attraction in DFT's layers is left out, unless single atoms gather into islands. A gas with a calculated vapour pressure counts as volatile above 1e-4 Pa, a sharp switch that can itself start or stop the growth. Only this cycle's own layers lend their curves, so another cycle on this face may crowd the same fragment differently. A molecule that may lie on top of the layer takes almost no room, so one that evaporates slowly can pile up past a layer. A metal complex's saddle is raised as its reactants are, and any other by the mean of its two sides. There are no hydrogen bonds between unlike species, so NH3 and H2O are hindered too much. In 5678 of our rev-vdW-DF2 calculations of a fragment or a saddle in a layer of another, made after this rule was chosen, the mean rise was 0.52 eV, and 0.80 eV by this rule, whose mean error was 0.50 eV (77% of the rises' mean size). 40% of those layers were of O, CO, Cl or F, and 75% on pure metals. A full layer can jam, since a step's products need their whole size in it, which can give a false lack of growth. Growth can be very sensitive to those sizes: making one residue 7% smaller cut one cycle's a hundredfold, and giving fragments that differ only in H their own sizes, in place of one, moved some onsets by over 200 K, in several functionals alike. The model also assumes that H crowds only H, that bare metal atoms crowd only each other, that a co-reactant's own O, N, halogen, Si, B, Al or Zn species crowd only each other (but for O beside a halide or oxide precursor), and that all the rest crowd each other. In DFT's layers those groups do crowd each other. The assumption stands in for a real layer's defects and for reactions on top of it, so the groups' amounts can add up to more than a real face holds. One further run has a single group. Where a layer was calculated in two cells, and its lone fragment binds more strongly in the wider one than in the narrower, that gain is left out, as is any smaller repulsion."}, "checks_against_measurements": ["This model missed our pass mark against published processes (70% of each outcome right, and temperatures within 50 K, better than guessing their median and 75% in order). So did an earlier version, whose cases guided its changes. It ran at its own doses, on flat faces, and is fitted to no case, but wasn't built blind to any. Growth counted, self-limited or not, at any temperature that the paper tried, unless one foreign solid stayed favoured. The figures are rev-vdW-DF2's. Its new cases are too few for a pass. Of 6 processes that grew the metal, it grew it in 3, but all of those are just old cases with one more dose. In 6 that grew an oxide or a nitride, it grew no metal, but nothing else either. For 7 precursors, its temperatures of decomposition were a mean 219 K from the published ones (42% of the absolute temperature; +162 K with its sign), or 120 K (23%; +40 K) if their carbon can become graphite, against 85 K for guessing their median. Many of the published ones are only upper bounds, and one is disputed. On the old cases, which are no test of the changes, it grew the metal in 19 of the 24 that did (RPBE in 4, and rev-vdW-DF2 in 2 if every adsorbate crowds every other), and wrongly in 3 of the 11 that didn't. It was off by 78 K (16%; +58 K) in 18 lowest reported temperatures of growth, against 47 K for guessing, and by 267 K (50%; +255 K) in 8 of decomposition, or 126 K (24%; +37 K) with graphite, against 86 K. Temperatures outside 50 to 650 °C count as those ends, and without graphite 9 of the 15 precursors didn't decompose below 650 °C. Most of the processes that grew the metal burn the ligands of Ru, Rh or Ir, and none confirms the model's growth from a chloride, or of a silicide or an aluminide.", "The model also missed our pass mark on published processes for Co, Cu, Ni, Pt, W and four nitrides, with no silicide or aluminide among them. They were listed beforehand, but the model was then changed after runs on closely related cycles, and a few weren't calculated. In rev-vdW-DF2 it grew the metal in 13 of 15 that did (7 if every adsorbate crowds every other, and 4 in RPBE), though two of those were only a Cu precursor's own decomposition. The count stayed at 13 until more of nitrogen's steps were added, which made it 14, but that came after these results had been seen, so the gain is no test. It grew the metal in just 2 of 12 more that had been set aside as poorer tests. It grew a conducting nitride in 2 of 10 that did, and only from 450 °C. Of 28 that gave an oxide, another nitride or nothing, it wrongly grew the conductor in 11 (4 with that crowding), and nothing in 14. With O₂ or O₃ as the only co-reactant, all 12 processes of Co, Cu, Ni and W really gave oxides, but it gave the metal in 7. It was off by a mean 122 K (23% of the absolute temperature; +89 K with its sign) in 11 lowest reported temperatures of growth, most of all on the nitrides, against 79 K for guessing their median. In 11 temperatures of decomposition, many only bounds and none on Cu or Ni, it was off by 264 K (51%; +264 K), or 135 K (26%; +84 K) with graphite, against 66 K. Those figures count as 650 °C the 2 that didn't grow below that, and the 7 that didn't decompose (1 with graphite).", "Against the tabulated enthalpies of 26 whole reactions of 12 precursors (halides, carbonyls and RuO₄), for each molecule of precursor, the mean absolute error was 1.57 eV (47% of the mean size) in rev-vdW-DF2, 1.59 (47%) in r²SCAN+rVV10, 1.94 (57%) in optB88-vdW and 1.76 (52%) in RPBE. Every one was too far uphill in every method, so the methods' spread doesn't show this error. VASP repeated three of them in all but RPBE, and was a further 0.05 to 0.36 eV uphill (2% to 13% of the error). In rev-vdW-DF2, 93 differences between them of over 0.3 eV (5.1 on average) were 15% off, and 95% had the right sign. So rev-vdW-DF2 missed our pass mark (0.5 eV and 15%). For 3 that burn two precursors' ligands, the mean absolute error was 5.53 eV (8.9% of the mean size) in rev-vdW-DF2, 4.46 (7.1%) in r²SCAN+rVV10, 5.67 (9.1%) in optB88-vdW and 4.88 (7.8%) in RPBE. So rev-vdW-DF2 missed our pass mark (the same).", "Against 15 barriers of small molecules on Ru, Rh, Ir and NiAl, derived from measurements (three are those of functionals that match molecular beams, one of them RPBE), the mean absolute error was 0.41 eV (46% of the mean size) in rev-vdW-DF2, 0.50 (55%) in r²SCAN+rVV10, 0.35 (39%) in optB88-vdW and 0.16 (18%) in RPBE. On average rev-vdW-DF2 put the 7 from the gas 0.56 eV (77%) too low, the 5 splittings on the surface 0.29 eV (31%) too low and the 3 recombinations 0.28 eV (22%) too high. In rev-vdW-DF2, 29 differences between them of over 0.2 eV (0.87 on average) were 58% off, and 86% had the right sign. So rev-vdW-DF2 missed our pass mark (0.2 eV and 25%, with differences under 50% off and 85% right in sign). RPBE met it. Trends between faces are barely tested. No measured case had a halogen, a precursor or a large ligand, or was on Mo or a silicide.", "Against 9 binding energies of H, O and small molecules on Ru, Rh and Ir, derived from measurements, the mean absolute error was 0.33 eV (29% of the mean size) in rev-vdW-DF2, 0.49 (43%) in r²SCAN+rVV10, 0.33 (29%) in optB88-vdW and 0.29 (25%) in RPBE. In rev-vdW-DF2, all of them were too strong. RPBE's error is mostly that of NH₃ and two alkanes, which it binds too weakly or not at all. In rev-vdW-DF2, 7 differences between them of over 0.2 eV (0.61 on average) were 25% off, and 100% had the right sign. So rev-vdW-DF2 missed our pass mark (0.2 eV and 25%, with differences under 50% off and 85% right in sign). Trends between faces are barely tested. No measured case had a halogen, a precursor or a large ligand, or was on Mo or a compound."], "this_network": {"fragments": 75, "steps": {"with a saddle": 126, "with an estimated top": 6, "dropped, since a fragment of theirs falls apart by itself": 1}, "layers": 11}, "how_steps_are_given": "Each functional's list is the reaction energy and the barrier (electronic, in eV), and log10 of the rate constant per second at 200, 300 and 400 °C. All are for the bare face, and count from reactants that lie apart, so crowding changes them. A rate is the constant times each reactant's coverage, and a landing's is for one site at its dose's pressure. The bonds and the prefactor are rev-vdW-DF2's, and the prefactor goes with the electronic barrier at 300 °C. The lists of fastest steps rank only scissions, chosen transfers and desorption, and not additions or most other reverse steps, which may be faster.", "cycle": {"simulation": "rev-vdW-DF2's at 400 °C", "outcome": "self-limited growth", "its last cycle's balance for each W atom, to two figures, without traces but with side reactions, which an endless supply of gas can make huge": "W(C6H6)2(g) + 17 H2O2(g) → W(s) + 0.97 C6H6(g) + 5.8 CO2(g) + 0.38 CO(g) + 20 H2(g) + 11 O2(g) + 0.52 H2O(g)", "route": "One closed route along that cycle's net flows, for one unit of W. Others run beside it, so its net reaction needn't be the balance.", "net": {"reaction": "W(C6H6)2(g) + 6 H2O2(g) → W(s) + C6H6(g) + 6 CO2(g) + 9 H2(g)", "electronic energy, and free energy at 200, 300 and 400 °C with each gas at 1 bar, in eV": {"rev-vdW-DF2": [-17.6, -24.42, -25.5, -26.58], "r²SCAN+rVV10": [-17.68, -24.5, -25.58, -26.67], "optB88-vdW": [-18.03, -24.85, -25.92, -27.01], "RPBE": [-18.71, -25.54, -26.61, -27.7]}, "agreement": "The functionals agree on the sign at 300 °C, where they differ by up to 1.11 eV, or 4% of its mean size.", "by_other_methods": {"about": "Enthalpy at 298 K, partly from measurement. The gases and the solid's free atoms are in each method, in Gaussians, with rev-vdW-DF2's vibrations. The atoms condense by their elements' measured enthalpies of sublimation (CRC Handbook, 2000), and a compound forms from its elements in rev-vdW-DF2. It has no spin–orbit coupling, whose lowering of a heavy atom would put deposition further downhill. No rate or simulation uses it. Against the tabulated enthalpies of 12 reductions of gaseous halides and oxides by H₂, the mean absolute error was 0.46 eV (20% of the mean size) in ωB97M-V, 0.55 (23%) in ωB97M(2) and 0.35 (15%) in CCSD(T). So ωB97M-V missed our pass mark (0.5 eV and 15%). On the 26 reactions by which the slabs' methods were checked, the mean absolute error was 0.72 eV (21% of the mean size) in ωB97M-V, 0.85 (25%) in ωB97M(2) and 0.32 (9.4%) in CCSD(T). On the 3 that burn ligands, the mean absolute error was 1.68 eV (2.7% of the mean size) in ωB97M-V, 1.68 (2.7%) in ωB97M(2) and 0.32 (2.1%) in CCSD(T) (on the 1 that gave a value). No scored case had Rh or Ir.", "enthalpy_at_25_°C_eV": {"CCSD(T)": -18.99, "ωB97M-V": -19.25, "ωB97M(2)": -18.69}}}, "doses": [{"dose": "W(C6H6)2", "sum": "W(C6H6)2(g) → W(s) + C6H6(g) + 3 H2(g) + 3 C2*", "steps": [{"step": "W(C6H6)2(g) → W(C6H6)2*", "rev-vdW-DF2": [-1.89, 0.0, 3.6, 3.6, 3.6], "r²SCAN+rVV10": [-2.2, 0.0, 3.6, 3.6, 3.6], "optB88-vdW": [-1.69, 0.0, 3.6, 3.6, 3.6], "RPBE": [-0.03, 0.0, 1.2, 1.1, 1.2]}, {"step": "W(C6H6)2* → W(cyclo[CCHCHCHCHCH])(C6H6)* + H*", "rev-vdW-DF2": [-4.67, 0.62, 7.3, 8.2, 8.9], "r²SCAN+rVV10": [-5.17, 0.58, 7.7, 8.6, 9.2], "optB88-vdW": [-4.54, 0.68, 6.7, 7.7, 8.4], "RPBE": [-3.76, 0.66, 7.0, 7.9, 8.6], "bonds_at_the_saddle": "C–H 1.58 Å", "log10_prefactor": 13.7}, {"step": "W(cyclo[CCHCHCHCHCH])(C6H6)* → W(C6H6)* + cyclo[CCHCHCHCHCH]*", "rev-vdW-DF2": [0.29, 0.99, 2.4, 4.4, 5.8], "r²SCAN+rVV10": [0.24, 1.16, 0.7, 3.0, 4.6], "optB88-vdW": [0.33, 0.84, 4.1, 5.8, 7.0], "RPBE": [0.33, 0.49, 7.8, 8.9, 9.6], "bonds_at_the_saddle": "W–C 3.14 Å", "log10_prefactor": 13.2}, {"step": "W(C6H6)* → W* + C6H6*", "rev-vdW-DF2": [-0.04, 0.43, 8.0, 8.9, 9.5], "r²SCAN+rVV10": [-0.08, 0.52, 6.9, 8.0, 8.8], "optB88-vdW": [-0.1, 0.33, 9.0, 9.7, 10.2], "RPBE": [-0.19, 0.36, 8.7, 9.5, 10.0], "bonds_at_the_saddle": "W–C 3.37 Å", "log10_prefactor": 12.6}, {"step": "C6H6* → C6H6(g)", "rev-vdW-DF2": [2.53, 2.53, -10.4, -5.7, -2.4], "r²SCAN+rVV10": [2.95, 2.95, -14.9, -9.3, -5.5], "optB88-vdW": [2.29, 2.29, -7.8, -3.5, -0.6], "RPBE": [0.97, 0.97, 6.2, 8.0, 9.3], "log10_prefactor": 16.6}, {"step": "cyclo[CCHCHCHCHCH]* → CHCHCHCHCCH*", "rev-vdW-DF2": [-1.36, 0.68, 6.4, 7.5, 8.3], "r²SCAN+rVV10": [-1.63, 0.62, 7.0, 8.0, 8.8], "optB88-vdW": [-1.19, 0.76, 5.5, 6.8, 7.7], "RPBE": [-1.3, 0.73, 5.8, 7.0, 7.9], "bonds_at_the_saddle": "C–C 1.99 Å", "log10_prefactor": 13.5}, {"step": "CHCHCHCHCCH* → CHCCHCHCCH* + H*", "rev-vdW-DF2": [-1.1, 0.47, 8.9, 9.7, 10.2], "r²SCAN+rVV10": [-1.24, 0.48, 8.9, 9.7, 10.2], "optB88-vdW": [-1.13, 0.5, 8.7, 9.5, 10.0], "RPBE": [-1.23, 0.54, 8.2, 9.1, 9.8], "bonds_at_the_saddle": "C–H 1.46 Å", "log10_prefactor": 13.9}, {"step": "CHCCHCHCCH* → CHCCHCHC* + CH*", "rev-vdW-DF2": [-0.09, 1.0, 3.0, 4.8, 6.1], "r²SCAN+rVV10": [-0.24, 0.99, 3.1, 4.9, 6.2], "optB88-vdW": [-0.05, 1.05, 2.4, 4.3, 5.7], "RPBE": [-0.01, 1.13, 1.5, 3.6, 5.0], "bonds_at_the_saddle": "C–C 2.05 Å", "log10_prefactor": 13.6}, {"step": "CHCCHCHC* → CCHCHC* + CH*", "rev-vdW-DF2": [-0.34, 0.93, 4.2, 5.8, 7.0], "r²SCAN+rVV10": [-0.53, 0.94, 4.1, 5.8, 6.9], "optB88-vdW": [-0.33, 0.95, 4.0, 5.7, 6.9], "RPBE": [-0.42, 0.95, 4.0, 5.7, 6.9], "bonds_at_the_saddle": "C–C 2.03 Å", "log10_prefactor": 14.0}, {"step": "CCHCHC* → CCHCC* + H*", "rev-vdW-DF2": [-0.03, 0.98, 3.6, 5.2, 6.4], "r²SCAN+rVV10": [-0.11, 1.03, 3.1, 4.8, 6.0], "optB88-vdW": [0.05, 1.07, 2.7, 4.5, 5.7], "RPBE": [0.05, 1.08, 2.6, 4.4, 5.6], "bonds_at_the_saddle": "C–H 1.41 Å", "log10_prefactor": 13.9}, {"step": "CCHCC* → CHC* + C2*", "rev-vdW-DF2": [-1.31, 0.26, 10.4, 10.8, 11.1], "r²SCAN+rVV10": [-1.62, 0.16, 11.5, 11.7, 11.9], "optB88-vdW": [-1.29, 0.31, 9.8, 10.4, 10.7], "RPBE": [-1.33, 0.33, 9.7, 10.2, 10.6], "bonds_at_the_saddle": "C–C 1.80 Å", "log10_prefactor": 13.1}, {"step": "CHC* → C2* + H*", "rev-vdW-DF2": [-0.15, 1.0, 3.8, 5.5, 6.7], "r²SCAN+rVV10": [-0.28, 1.04, 3.5, 5.2, 6.4], "optB88-vdW": [-0.13, 1.04, 3.5, 5.2, 6.4], "RPBE": [-0.12, 1.08, 3.0, 4.9, 6.1], "bonds_at_the_saddle": "C–H 1.61 Å", "log10_prefactor": 14.3}, {"step": "CH* → C* + H*", "times": "2", "rev-vdW-DF2": [0.11, 1.28, 0.6, 2.8, 4.4], "r²SCAN+rVV10": [0.01, 1.27, 0.7, 2.9, 4.4], "optB88-vdW": [0.17, 1.33, 0.1, 2.3, 4.0], "RPBE": [0.25, 1.32, 0.2, 2.5, 4.1], "bonds_at_the_saddle": "C–H 1.58 Å", "log10_prefactor": 14.1}, {"step": "2 C* → C2*", "rev-vdW-DF2": [-0.17, 1.71, -4.8, -1.7, 0.5], "r²SCAN+rVV10": [-0.07, 1.87, -6.5, -3.1, -0.7], "optB88-vdW": [-0.24, 1.65, -4.1, -1.1, 1.0], "RPBE": [-0.37, 1.5, -2.5, 0.2, 2.2], "bonds_at_the_saddle": "C–C 2.04 Å", "log10_prefactor": 13.4}, {"step": "2 H* → H2*", "times": "3", "rev-vdW-DF2": [1.03, 1.07, 2.5, 4.6, 6.0], "r²SCAN+rVV10": [1.21, 1.23, 0.6, 3.0, 4.8], "optB88-vdW": [1.0, 1.05, 2.8, 4.7, 6.1], "RPBE": [1.01, 1.06, 2.7, 4.7, 6.1], "bonds_at_the_saddle": "H–H 1.05 Å", "log10_prefactor": 14.0}, {"step": "H2* → H2(g)", "times": "3", "rev-vdW-DF2": [0.43, 0.43, 10.3, 11.0, 11.5], "r²SCAN+rVV10": [0.58, 0.58, 8.8, 9.7, 10.4], "optB88-vdW": [0.37, 0.37, 11.0, 11.5, 11.9], "RPBE": [0.25, 0.25, 12.2, 12.6, 12.8], "log10_prefactor": 14.8}, {"step": "W* → W(s)", "reaction_energy_eV": {"rev-vdW-DF2": -1.3, "r²SCAN+rVV10": -1.36, "optB88-vdW": -1.22, "RPBE": -1.2}}]}, {"dose": "H2O2", "sum": "6 H2O2(g) + 3 C2* → 6 CO2(g) + 6 H2(g)", "steps": [{"step": "H2O2(g) → 2 OH*", "times": "6", "note": "No minimum was found for H2O2*, whose pieces stand for it.", "rev-vdW-DF2": [-6.07, 0.0, 5.1, 5.1, 5.1], "r²SCAN+rVV10": [-6.61, 0.0, 5.1, 5.1, 5.1], "optB88-vdW": [-6.08, 0.0, 5.1, 5.1, 5.1], "RPBE": [-5.04, 0.0, 5.1, 5.1, 5.1]}, {"step": "OH* → H* + O*", "times": "12", "rev-vdW-DF2": [-1.28, 0.54, 9.1, 9.9, 10.4], "r²SCAN+rVV10": [-1.41, 0.55, 8.9, 9.7, 10.2], "optB88-vdW": [-1.27, 0.59, 8.6, 9.4, 10.0], "RPBE": [-1.29, 0.49, 9.5, 10.2, 10.7], "bonds_at_the_saddle": "O–H 1.16 Å", "log10_prefactor": 14.6}, {"step": "C2* + O* → CCO*", "times": "3", "rev-vdW-DF2": [2.29, 2.89, -17.4, -12.1, -8.3], "r²SCAN+rVV10": [2.57, 3.2, -20.7, -14.8, -10.6], "optB88-vdW": [2.31, 2.9, -17.4, -12.1, -8.3], "RPBE": [2.12, 2.87, -17.2, -11.9, -8.1], "bonds_at_the_saddle": "C–O 1.58 Å", "log10_prefactor": 13.4}, {"step": "CCO* → CO* + C*", "times": "3", "rev-vdW-DF2": [-0.27, 0.83, 4.9, 6.5, 7.6], "r²SCAN+rVV10": [-0.43, 0.89, 4.3, 6.0, 7.1], "optB88-vdW": [-0.26, 0.77, 5.6, 7.0, 8.0], "RPBE": [-0.22, 0.62, 7.2, 8.3, 9.2], "bonds_at_the_saddle": "C–C 1.76 Å", "log10_prefactor": 13.8}, {"step": "C* + O* → CO*", "times": "3", "rev-vdW-DF2": [1.85, 2.49, -13.0, -8.4, -5.2], "r²SCAN+rVV10": [2.06, 2.76, -15.9, -10.8, -7.2], "optB88-vdW": [1.81, 2.45, -12.6, -8.0, -4.9], "RPBE": [1.53, 2.36, -11.6, -7.2, -4.2], "bonds_at_the_saddle": "C–O 1.88 Å", "log10_prefactor": 13.5}, {"step": "CO* + O* → CO2*", "times": "6", "rev-vdW-DF2": [1.52, 1.69, -5.3, -2.2, 0.0], "r²SCAN+rVV10": [1.7, 1.89, -7.4, -3.9, -1.4], "optB88-vdW": [1.53, 1.68, -5.2, -2.1, 0.1], "RPBE": [1.56, 1.71, -5.5, -2.4, -0.1], "bonds_at_the_saddle": "C–O 1.69 Å", "log10_prefactor": 12.7}, {"step": "CO2* → CO2(g)", "times": "6", "rev-vdW-DF2": [1.63, 1.63, -0.7, 2.3, 4.4], "r²SCAN+rVV10": [1.89, 1.89, -3.5, 0.0, 2.4], "optB88-vdW": [1.58, 1.58, -0.2, 2.7, 4.7], "RPBE": [0.7, 0.7, 9.2, 10.4, 11.3], "log10_prefactor": 16.6}, {"step": "2 H* → H2*", "times": "6", "values": "as above"}, {"step": "H2* → H2(g)", "times": "6", "values": "as above"}]}]}, "competing_reactions": {"fastest_steps_of_each_reactant_and_ligand": {"W(C6H6)2*": [{"step": "W(C6H6)2* → W(cyclo[CCHCHCHCHCH])(C6H6)* + H*", "values": "as above"}, {"step": "W(C6H6)2* → W(C6H6)* + C6H6*", "note": "Its top isn't a converged saddle, but is held where a learned potential's was.", "rev-vdW-DF2": [-4.34, 2.4, 4.0, 5.1], "r²SCAN+rVV10": [-4.84, 0.85, 3.0, 4.5, 5.5], "optB88-vdW": [-4.17, 0.89, 2.6, 4.1, 5.2], "RPBE": [-3.4, 0.77, 3.9, 5.2, 6.2], "log10_prefactor": 12.0}, {"step": "W(C6H6)2* + O* → W(cyclo[CCHCHCHCHCH])(C6H6)* + OH*", "rev-vdW-DF2": [-3.38, 1.33, -0.5, 1.7, 3.3], "r²SCAN+rVV10": [-3.76, 1.44, -1.7, 0.7, 2.5], "optB88-vdW": [-3.27, 1.35, -0.8, 1.5, 3.1], "RPBE": [-2.47, 1.38, -1.1, 1.3, 2.9], "bonds_at_the_saddle": "C–H 1.45 Å, H–O 1.18 Å", "log10_prefactor": 13.4}, {"step": "W(C6H6)2* → W(C6H6)2(g)", "rev-vdW-DF2": [1.89, 1.89, -4.3, -0.8, 1.7], "r²SCAN+rVV10": [2.2, 2.2, -7.7, -3.6, -0.7], "optB88-vdW": [1.69, 1.69, -2.2, 1.0, 3.2], "RPBE": [0.03, 0.03, 13.0, 13.1, 13.1], "log10_prefactor": 15.8}], "C6H6*": [{"step": "C6H6* → cyclo[CCHCHCHCHCH]* + H*", "rev-vdW-DF2": [-0.04, 0.84, 5.8, 7.1, 8.1], "r²SCAN+rVV10": [-0.09, 5.1, 6.5, 7.6], "optB88-vdW": [-0.04, 0.87, 5.5, 6.9, 7.9], "RPBE": [-0.03, 0.89, 5.3, 6.7, 7.7], "bonds_at_the_saddle": "C–H 1.68 Å", "log10_prefactor": 14.5}, {"step": "C6H6* → CHCHCHCHCHCH*", "rev-vdW-DF2": [-0.45, 0.97, 3.1, 4.8, 6.0], "r²SCAN+rVV10": [-0.64, 0.99, 2.8, 4.6, 5.8], "optB88-vdW": [-0.32, 1.0, 2.7, 4.5, 5.7], "RPBE": [-0.34, 1.0, 2.7, 4.4, 5.7], "bonds_at_the_saddle": "C–C 1.96 Å", "log10_prefactor": 13.3}, {"step": "C6H6* + O* → cyclo[CCHCHCHCHCH]* + OH*", "rev-vdW-DF2": [1.24, 1.49, -2.0, 0.6, 2.4], "r²SCAN+rVV10": [1.31, 1.59, -3.1, -0.3, 1.7], "optB88-vdW": [1.23, 1.54, -2.5, 0.2, 2.0], "RPBE": [1.26, 1.58, -3.0, -0.2, 1.7], "bonds_at_the_saddle": "C–H 1.58 Å, H–O 1.16 Å", "log10_prefactor": 13.7}, {"step": "C6H6* → C6H6(g)", "values": "as above"}]}, "the_precursor_alone": {"about": "One dose and purge of the precursor on the clean face at 400 °C, in rev-vdW-DF2's simulation.", "gases_given_off_less_taken_up_per_nm2": {"H2(g)": 7.0, "W(C6H6)2(g)": -1.5, "C6H6(g)": 0.73}, "left_on_each_nm2": {"C2*": 7.0}, "one_of_its_routes": "W(C6H6)2(g) → W(s) + C6H6(g) + 3 H2(g) + 3 C2*", "steps": [{"step": "W(C6H6)2(g) → W(C6H6)2*", "values": "as above"}, {"step": "W(C6H6)2* → W(cyclo[CCHCHCHCHCH])(C6H6)* + H*", "values": "as above"}, {"step": "W(cyclo[CCHCHCHCHCH])(C6H6)* → W(C6H6)* + cyclo[CCHCHCHCHCH]*", "values": "as above"}, {"step": "W(C6H6)* → W* + C6H6*", "values": "as above"}, {"step": "C6H6* → C6H6(g)", "values": "as above"}, {"step": "cyclo[CCHCHCHCHCH]* → CHCHCHCHCCH*", "values": "as above"}, {"step": "CHCHCHCHCCH* → CHCCHCHCCH* + H*", "values": "as above"}, {"step": "CHCCHCHCCH* → CHCCHCHC* + CH*", "values": "as above"}, {"step": "CHCCHCHC* → CCHCHC* + CH*", "values": "as above"}, {"step": "CCHCHC* → CCHCC* + H*", "values": "as above"}, {"step": "CCHCC* → CHC* + C2*", "values": "as above"}, {"step": "CHC* → C2* + H*", "values": "as above"}, {"step": "CH* → C* + H*", "times": "2", "values": "as above"}, {"step": "2 C* → C2*", "values": "as above"}, {"step": "2 H* → H2*", "times": "3", "values": "as above"}, {"step": "H2* → H2(g)", "times": "3", "values": "as above"}, {"step": "W* → W(s)", "values": "as above"}]}, "by_thermodynamics": {"about": "Each reactant's most favourable overall reaction by itself or with the film, whatever its rate, among the calculated solids and this network's gases, by rev-vdW-DF2's free energy at 300 °C.", "W(C6H6)2": {"reaction": "11 W(s) + W(C6H6)2(g) → 12 WC(s) + 6 H2(g)", "electronic energy, and free energy at 200, 300 and 400 °C with each gas at 1 bar, in eV": {"rev-vdW-DF2": [-8.59, -12.39, -12.88, -13.36], "r²SCAN+rVV10": [-8.09, -11.89, -12.38, -12.86], "optB88-vdW": [-8.11, -11.91, -12.4, -12.88], "RPBE": [-4.4, -8.21, -8.69, -9.18]}, "agreement": "The functionals agree on the sign at 300 °C, where they differ by up to 4.19 eV, or 36% of its mean size."}, "H2O2": {"reaction": "0.7234 W(s) + H2O2(g) → 0.04255 W17O47(s) + H2(g)", "electronic energy, and free energy at 200, 300 and 400 °C with each gas at 1 bar, in eV": {"rev-vdW-DF2": [-4.78, -4.67, -4.61, -4.55], "r²SCAN+rVV10": [-4.98, -4.88, -4.82, -4.76], "optB88-vdW": [-5.09, -4.98, -4.92, -4.87], "RPBE": [-4.19, -4.08, -4.02, -3.96]}, "agreement": "The functionals agree on the sign at 300 °C, where they differ by up to 0.90 eV, or 20% of its mean size."}}, "decomposition_in_the_gas": {"method": "Single points in Gaussian bases in our DFT code, on PBE0-D3(BJ) structures, for the single steps that a search with the learned potential OrbMol-v2 found likeliest. Saddles have transition-state theory's rates, and bonds that break without one a ceiling, from rejoining at every collision. The rates are for 10 Pa of the vapour in 100 Pa of N2, and are forward ones alone, so less is lost where the products rejoin. Surfaces, chains and routes of several steps aren't counted, and can be far faster. Against 5 measured rates of silanes' and aluminium alkyls' eliminations at high pressure, the rates were off by a mean factor of 18.1 in ωB97M-V, 19.8 in PBE0-D3(BJ) and 86.0 in r²SCAN-D4. As free-energy barriers, in ωB97M-V, 8 differences between them of over 0.2 eV (0.68 on average) were 29% off, and 100% had the right sign. So ωB97M-V missed our pass mark (tenfold, with differences under 50% off and 85% right in sign). No transition metal's rate was checked, nor the slowing at low pressure. These rates aren't in the simulation.", "W(C6H6)2": {"fastest_at_400_°C": "W(C6H6)2 → W(C6H6) + C6H6", "log10 of a ceiling on the calculated channels' forward rate per second at 200, 300 and 400 °C": {"ωB97M-V": [-22.9, -15.5, -10.2], "PBE0-D3(BJ)": [-22.8, -15.4, -10.2], "r²SCAN-D4": [-22.5, -15.1, -10.0], "ωB97M(2)": [-27.0, -18.9, -13.1]}}, "H2O2": {"fastest_at_400_°C": "H2O2 → 2 OH", "doubts": ["The total lacks H2O2 → H2 + O2, which has no rate but may be faster."], "log10 of a ceiling on the calculated channels' forward rate per second at 200, 300 and 400 °C": {"ωB97M-V": [-11.9, -8.1, -5.5], "PBE0-D3(BJ)": [-11.1, -7.5, -4.9], "r²SCAN-D4": [-10.5, -7.0, -4.5], "ωB97M(2)": [-12.1, -8.3, -5.6], "CCSD(T)": [-11.5, -7.8, -5.2]}}}}, "simulated_growth": {"about": "Simulated every 25 °C. Growth is the metal's atoms a nm² in the last cycle, and counts from 0.15. It's unlimited, as in chemical vapour deposition, if it's over 30 or if a dose of the precursor by itself still deposits over a quarter as much after 200 to 1,900 s of it, on the shared steps, which lack any traps or routes that this cycle's add. That deposit may then still be changing, by tenfold or more. What one reactant deposits otherwise is named at about that share, and etching is a net loss of the metal. Such rates assume an endless supply of gas. Self-limited growth needn't be saturated, since the cycle may clear the residues that stop a reactant by itself. A window is where growth is self-limited, the metal's share of the deposit is within 9 at.% of the film's, the precursor doesn't go on depositing with its residues, and no foreign solid is named. One is named only if it's favoured at the end of every dose (in unlimited growth, of the precursor's), among the elements and the incomplete set of compounds, nearly all binary, that were calculated. The face also has to hold over one atom a nm² of each of its foreign elements, even if only in whole ligands, so a solid may be favoured within a window too. Of several, the one that gains most for each of its atoms is named, though another may be more stable. All four functionals put every checked deposition from a halide, a carbonyl or RuO4 too far uphill, by about half of its enthalpy's mean size, so a lack of growth, or etching, may be false even where they agree.", "doubt": "The precursor's carbon has no sink in the model's main runs, so any that stays shuts the face, and limits the growth by assumption. A lack of deposition by the precursor alone, or a window's upper end, is therefore no sign that it's stable. In the other limit, if its carbon can also become graphite with no barrier, which may be too easy, the precursor alone first goes on depositing at 200 °C in rev-vdW-DF2. Only bare C atoms and chains become graphite, so any other fragments can jam the face, and delay that by over 100 K. Near or below the simulated amounts of O*, DFT's layers rebuild the face or react, so their saturation is unsure, and a real face may go on reacting. Whether rev-vdW-DF2 has a window rests on which adsorbates are assumed to crowd each other.", "rev-vdW-DF2": {"outcomes": {"50 to 350 °C": "no growth of W, with solid W17O47 favoured", "375 °C": "self-limited growth, with solid W17O47 favoured", "400 to 650 °C": "self-limited growth"}, "°C": [100, 150, 200, 250, 300, 350, 400], "W in a cycle": [0, 0, 0, 0, 0, 0, 2.8], "W from the precursor alone, with no sink for its carbon": [0, 0, 0, 0, 0, 0, 0], "W from the precursor alone, if its residues can form solids, and its carbon graphite, with no barrier": [0, 0, 3.9, 260, 720, 500, 290], "C left in broken ligands by its first dose": [8.3, 8.3, 8.3, 15, 14, 14, 14], "at_350_°C_where_the_cycles_give_no_growth": {"left_on_each_nm2": {"O*": 19, "WO(C6H6)*": 1.9}}}, "r²SCAN+rVV10": {"outcomes": {"50 to 400 °C": "no growth of W, with solid W17O47 favoured", "425 to 450 °C": "self-limited growth, with solid W17O47 favoured", "475 °C": "self-limited growth, with solid WO2 favoured", "500 to 650 °C": "self-limited growth"}, "°C": [100, 150, 200, 250, 300, 350, 400], "W in a cycle": [0, 0, 0, 0, 0, 0, 0], "W from the precursor alone, with no sink for its carbon": [0, 0, 0, 0.021, 0, 0, 0], "W from the precursor alone, if its residues can form solids, and its carbon graphite, with no barrier": [0, 0, 0.024, 1.6, 90, 140, 100], "C left in broken ligands by its first dose": [8.3, 8.3, 8.3, 12, 13, 14, 14], "at_400_°C_where_the_cycles_give_no_growth": {"left_on_each_nm2": {"O*": 19, "WO(C6H6)*": 1.9}}}, "optB88-vdW": {"outcomes": {"50 to 325 °C": "no growth of W, with solid W17O47 favoured", "350 °C": "self-limited growth, with solid W17O47 favoured", "375 to 650 °C": "self-limited growth"}, "°C": [100, 150, 200, 250, 300, 350, 400], "W in a cycle": [0, 0, 0, 0, 0, 1.8, 2.7], "W from the precursor alone, with no sink for its carbon": [0, 0, 0, 0, 0, 0, 0], "W from the precursor alone, if its residues can form solids, and its carbon graphite, with no barrier": [0, 1.4, 15, 140, 180, 120, 79], "C left in broken ligands by its first dose": [8.3, 14, 14, 14, 13, 13, 13], "at_325_°C_where_the_cycles_give_no_growth": {"left_on_each_nm2": {"O*": 19, "WO(C6H6)*": 1.9}}}, "RPBE": {"outcomes": {"50 to 75 °C": "no growth of W, with solid WO3 favoured", "100 °C": "no growth of W, with solid W17O47 favoured", "125 °C": "no growth of W, with solid WO3 favoured", "150 to 175 °C": "no growth of W, with solid W17O47 favoured", "200 °C": "no growth of W, with solid WO3 favoured", "225 to 400 °C": "no growth of W, with solid W17O47 favoured", "425 to 625 °C": "no growth of W", "650 °C": "self-limited growth"}, "°C": [100, 150, 200, 250, 300, 350, 400], "W in a cycle": [0, 0, 0, 0, 0, 0, 0.013], "W from the precursor alone, with no sink for its carbon": [0, 0, 0, 0, 0, 0, 0.0057], "W from the precursor alone, if its residues can form solids, and its carbon graphite, with no barrier": [0, 0, 0, 0, 0, 0, 0.0057], "C left in broken ligands by its first dose": [0, 0, 0, 0.0078, 0.019, 0.04, 0.078], "at_400_°C_where_the_cycles_give_no_growth": {"left_on_each_nm2": {"O*": 14}, "most_limiting_step": "W(C6H6)2* → W(cyclo[CCHCHCHCHCH])(C6H6)* + H*, in the dose and purge of W(C6H6)2. Its barrier on the bare face is 0.66 eV. Made ten times faster both ways, it raises the growth a few cycles later from 0.013 to 0.12, the most of 29 tried that pile up no residue. Over the last 20 of 200 more cycles the mean growth is 0.12 with that haste, and 0.013 without."}}, "rev-vdW-DF2, if every adsorbate crowds every other": {"50 to 175 °C": "no growth of W, with solid W17O47 favoured", "200 to 400 °C": "no growth of W, with solid C favoured", "425 to 650 °C": "no growth of W, with solid W17O47 favoured"}}, "one_simulated_cycle": {"about": "Cycle 3 of rev-vdW-DF2's simulation at 400 °C, on each nm². Only the largest amounts are given.", "doses": [{"dose": "W(C6H6)2", "gases_given_off_less_taken_up": {"H2(g)": 8.6, "W(C6H6)2(g)": -2.8, "C6H6(g)": 2.7, "CO2(g)": 2.1, "CO(g)": 1.1}, "left_after_its_purge": {"O*": 14, "C2*": 6.9, "C*": 0.12}}, {"dose": "H2O2", "gases_given_off_less_taken_up": {"H2O2(g)": -47, "H2(g)": 46, "O2(g)": 30, "CO2(g)": 14, "H2O(g)": 1.4}, "left_after_its_purge": {"O*": 19}}]}, "simulated_window_up_to_400_°C": {"rev-vdW-DF2": "400 °C", "r²SCAN+rVV10": "none", "optB88-vdW": "375 to 400 °C", "RPBE": "none", "agreement": "The functionals disagree on whether there is one.", "rev-vdW-DF2, if every adsorbate crowds every other": "none", "what the precursor's own deposition leaves of each window if its carbon can also become graphite with no barrier": {"rev-vdW-DF2": "none", "optB88-vdW": "none"}, "caveat": "Within rev-vdW-DF2's window, a long dose of the precursor by itself favours solid WC. It might go on decomposing on that solid, which the model can't show, so a real window may end far lower.", "solids_within_a_cycle": "At 400 °C rev-vdW-DF2 favours solid WC after W(C6H6)2, by 0.41 eV an atom; and W17O47 after H2O2, by 1.52 eV an atom. The model keeps such atoms on top, for another dose to remove, so a real film may be less pure, or that solid.", "self-limited growth, without the window's other conditions": {"rev-vdW-DF2": "375 to 400 °C", "r²SCAN+rVV10": "none", "optB88-vdW": "350 to 400 °C", "RPBE": "none"}}}